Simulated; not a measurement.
{"formula": "In2BP3O12", "space_group": "P6_3/m", "property": "the gap in a hybrid that is tuned to an exact condition in this crystal", "method": {"name": "an optimally tuned hybrid, starting from the crystal as relaxed in r²SCAN", "program": "Our DFT code; Quantum ESPRESSO 7.5 and the patched development version 8.0dev_s227 for the tuning; Wannier90 4.0.3", "run_in": "an optimally tuned hybrid with spin–orbit coupling", "in_general": "It is a PBE-based variant of Wing et al.'s hybrid (arXiv:2012.03278). Exact exchange has a share 1/ε∞ at long range. At short range it is tuned until removing an electron from a valence Wannier function costs its level's depth. Elements beyond Ni bring spin–orbit coupling. On 16 simple solids' measured cells, ours missed measured gaps by 0.13 eV on average, 0.4 at worst, allowing for omitted zero-point motion. Quantum ESPRESSO gives the energies, Wannier90 the function, pydefect the images' term and our DFT code the bands. Our own scripts find the share and the function's level and spread, and take spin–orbit coupling and off-mesh edges from a simpler hybrid.", "caveats": ["With r²SCAN's permittivity in place of a hybrid's, this version's gaps lay 0.1 eV under the published method's on average in 16 solids, and 0.3 eV under at most."]}, "notes": ["The crystal as relaxed in r²SCAN was calculated, with no atom moved, in a hybrid based on PBE whose share of exact exchange changes smoothly with the distance between electrons, from one value to another, and is half-way at 1.3 Å. That distance, set by a range parameter of 0.2 per bohr, is held fixed. Quantum ESPRESSO and Wannier90 tuned the share, and our DFT code gave the bands.", "This is the gap of a rigid lattice. Zero-point motion narrows MgO's by 0.5 eV and LiF's by 1.2 (Miglio et al., arXiv:2011.12765; Engel et al., arXiv:2205.04265)."], "structure": {"cell": {"a": 8.205, "c": 7.8}, "sites": [["In", "4f", "1/3", "2/3", 0.0447], ["B", "2a", 0, 0, 0.25], ["P", "6h", 0.3501, 0.0417, 0.25], ["O", "6h", 0.0612, 0.1878, 0.25], ["O", "6h", 0.1244, 0.5131, 0.25], ["O", "12i", 0.1542, 0.735, 0.5866]], "relaxed_in": "r²SCAN", "starting_structure": "a measured one from the Crystallography Open Database"}, "values": {"band_gap_by_the_optimally_tuned_hybrid_in_eV": 7.97, "excess_of_the_least_direct_gap_over_the_band_gap_by_the_optimally_tuned_hybrid_in_eV": 0, "tuned_share_of_exact_exchange_at_short_range_in_%": 34.9, "spread_of_the_Wannier_function_that_it's_tuned_on_in_Å²": 0.8}, "notes_on_the_results": {"notes": ["At long range the share is 36.7%, the inverse of the electronic permittivity, which by perturbation theory in r²SCAN is 2.72, the mean of the principal values 2.69, 2.74 and 2.74.", "The share at short range was tuned on a Wannier function of the topmost isolated valence bands (46 per formula unit). Of the functions nearest to O, which make up 98% of the levels near the valence top, it had the highest mean level in a first trial. Its centre is at O, and its spread is 0.80 Å².", "In exact theory, taking an electron out of the highest filled level costs just that level's depth. A solid's bands are too spread out to show whether a hybrid obeys this, so it is asked of the function. In a cell of 72 atoms, with 0.76 eV added for the hole's periodic images, taking the electron out cost 0.18 eV more than the depth at a share of 31%, and 0.01 eV less than the depth at a share of 35%. A straight line through those gives the tuned share, 34.9%. An error of a tenth in the images' term would move that by 1.6 points.", "Band gap in the tuned hybrid, with spin–orbit coupling: 7.97 eV, direct, at Γ. Without the coupling the band gap is 7.98 eV. The change that the coupling makes was found on a coarser k-mesh."]}, "run_times": {"this_calculation": ["Our DFT code, r²SCAN DFPT permittivity and Born charges with their ground state (36 atoms, 3×3×3 k-mesh, further k-points of its own for the field's response): 26 s on 16 vCPUs (AMD EPYC).", "pydefect, image-charge correction: 2 s on 4 vCPUs (AMD EPYC).", "Our DFT code, PBE-based global hybrid single point with band energies, 2 runs (36 atoms, bands at 4 k-points): 74 s (12 k-points) and 1.9 min (3×3×3 k-mesh) on 16 vCPUs (AMD EPYC).", "Our DFT code, range-separated hybrid single point, 2 runs (36 atoms): 38 s (12 k-points) and 1.7 min (3×3×3 k-mesh) on 16 vCPUs (AMD EPYC).", "Our DFT code, r²SCAN+SOC single point with band energies (36 atoms, 3×3×3 k-mesh, with a search for the band edges over many further k-points): 15 s on 16 vCPUs (AMD EPYC).", "Our DFT code, PBE-based global hybrid+SOC single point (36 atoms, 12 k-points): 3.5 min on 32 vCPUs (Intel Xeon)."]}}